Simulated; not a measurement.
{"material": "amorphous Si₅₇Ge₄₃ oxide", "family": "silicate glasses and oxynitrides", "design": {"base": "Si", "second": "Ge", "second_percent": 43, "third": null, "third_percent": 0, "fourth": null, "fourth_percent": 0, "nitrogen": 0}, "nominal_atomic_percent": {"Ge": 14.33, "O": 66.67, "Si": 19.0}, "method": "One cell of this glass, which learned potentials quenched from the melt and DFT then relaxed. One cell's values scatter about the glass's. Springs kept the hot anions from pairing. So fast a quench leaves more disorder than a real glass has, and the composition may really crystallise or unmix. VASP then calculated the cells in r²SCAN+rVV10 at one k-point, without spin. A cell counts as relaxed if no force is over 0.15 eV/Å. A learned potential proposes how the ions follow a strain or a field, and directions in which it slides are pinned. That can leave one cell's modulus a fifth too high. The moduli are Voigt's averages, an upper bound. Neighbours are counted within 1.32 times the cation's usual distance to its three nearest anions, and their means are over the cations. The mean bond length averages each kind of bond's median. The formation energy is from the elements' crystals and molecules, whose runs had their own cutoff and k-meshes, with no correction. The electrons' responses are plain r²SCAN's. The spectrum is of independent electrons on a finer mesh, with the empty bands raised by HSE06's shift. Tauc's line is fitted where α is 30,000 to 200,000 per cm, and no gap is given where it ends well below the cells' lowest transitions. The index is at 633 nm, from ε∞ in a finite field, with that spectrum's dispersion.", "check_against_measurements": {"summary": "Against measurements on dense films and bulk glasses of oxides and oxynitrides, this method's mean error, and its root-mean-square error in a change, were: density 1% low and 5% (45 cases); Young's modulus 18% low and 21% (29 cases); index 1% high and 3% (34 cases); dielectric constant κ 3% low and 37% (76 cases); Tauc gap 13% low and 23% (31 cases, and 1 with no value). Over amorphous materials of all sorts, they were 1% high and 2% for 50 bond lengths, and 1% high and 13% for 53 coordination numbers. No formation energy or thermal conductivity was compared.", "properties": {"density": {"bar": "met", "least_change_taken_as_resolved": "12%"}, "Young's modulus": {"bar": "missed, with an error in a change of 21% (23% among films), against a bar of 11% and 64% for predicting no change", "least_change_taken_as_resolved": "26%"}, "refractive index": {"bar": "missed, with an error in a change of 4.1% among films, against a bar of 3.5% and 19% for predicting no change", "least_change_taken_as_resolved": "7%"}, "dielectric constant κ": {"bar": "missed, with an error in a change of 37% (45% among films), against a bar of 15% and 90% for predicting no change", "least_change_taken_as_resolved": "57%"}, "Tauc gap": {"bar": "missed, with an error in a change of 23%, against a bar of 9% and 39% for predicting no change", "least_change_taken_as_resolved": "26%"}, "mean bond length": {"bar": "missed, with an error in a change of 2.7% among films, against a bar of 2% and 22% for predicting no change", "least_change_taken_as_resolved": "4%"}, "mean coordination number": {"bar": "missed, with an error in a change of 13% (15% among films), against a bar of 10% and 69% for predicting no change", "least_change_taken_as_resolved": "17%"}}}, "atoms_in_the_cell": {"Ge": 15, "O": 68, "Si": 19}, "density_g_per_cm3": 2.886, "youngs_modulus_gpa": 54.166, "mean_coordination": 4.0, "mean_bond_length_angstrom": 1.678, "formation_energy_ev_per_atom": -2.407, "static_dielectric_constant": 4.366, "refractive_index": 1.53, "tauc_gap_ev": 6.124, "bulk_modulus_gpa": 32.036, "shear_modulus_gpa": 22.232, "electronic_dielectric_constant": 2.311, "hse06_gap_between_levels_at_gamma_ev": 5.983, "failures": [], "structure_from_the_learned_potential": {"cubic_cell_side_angstrom": 11.637, "positions_angstrom": {"Ge": [[2.608, 0.216, 4.335], [6.863, 8.068, 11.449], [3.076, 5.546, 3.753], [6.061, 5.821, 4.084], [4.867, 3.998, 11.227], [0.028, 1.505, 3.07], [2.407, 9.309, 9.493], [7.094, 5.541, 9.677], [7.769, 0.269, 8.27], [6.119, 9.723, 6.64], [10.29, 3.914, 4.474], [0.943, 1.747, 0.271], [2.675, 6.513, 10.791], [8.428, 10.872, 10.907], [10.451, 10.198, 7.171]], "O": [[3.93, 3.467, 6.541], [2.743, 10.113, 7.99], [4.595, 6.187, 3.182], [7.849, 0.564, 9.982], [1.393, 8.501, 6.407], [3.871, 0.198, 3.178], [0.416, 10.876, 6.944], [7.511, 6.484, 3.381], [10.443, 4.383, 6.154], [6.506, 4.51, 11.006], [2.636, 10.487, 5.383], [5.946, 6.331, 5.744], [6.574, 10.648, 8.046], [0.035, 7.18, 1.7], [0.504, 2.579, 1.751], [0.183, 4.222, 8.496], [5.037, 0.584, 0.872], [5.045, 8.417, 7.087], [11.484, 0.378, 0.267], [6.82, 8.233, 1.558], [11.337, 2.514, 4.416], [6.441, 6.595, 8.415], [1.37, 3.739, 6.187], [9.982, 10.478, 10.232], [0.607, 6.157, 6.801], [6.662, 1.635, 4.585], [8.146, 11.144, 4.75], [10.525, 8.869, 8.334], [0.793, 9.739, 9.96], [10.808, 9.693, 1.403], [10.336, 0.467, 2.661], [8.593, 8.868, 3.53], [3.417, 9.922, 10.766], [2.82, 7.685, 0.483], [9.31, 11.485, 7.535], [9.207, 7.485, 1.463], [7.98, 4.326, 8.735], [5.517, 3.843, 8.422], [6.193, 4.103, 3.898], [4.09, 5.487, 10.756], [5.611, 10.928, 5.453], [0.34, 7.181, 4.342], [1.36, 5.36, 10.655], [10.782, 5.118, 3.289], [8.836, 11.362, 0.863], [4.098, 5.9, 7.6], [10.694, 8.038, 10.987], [3.085, 3.842, 4.121], [0.917, 2.748, 10.484], [1.169, 0.235, 3.387], [6.287, 11.136, 2.907], [2.578, 1.172, 0.428], [4.322, 3.25, 1.124], [2.56, 7.56, 9.376], [5.156, 8.022, 11.166], [7.793, 6.791, 10.701], [7.161, 3.763, 6.243], [8.695, 3.337, 4.138], [4.508, 2.379, 10.518], [7.51, 8.896, 5.955], [10.052, 9.514, 5.62], [7.216, 1.813, 7.761], [2.702, 6.504, 5.183], [1.748, 5.652, 2.652], [2.772, 3.967, 8.865], [7.33, 9.568, 10.727], [2.644, 1.569, 5.392], [4.368, 9.73, 1.554]], "Si": [[3.961, 8.862, 0.243], [1.267, 7.097, 5.675], [8.021, 7.756, 2.523], [0.282, 6.262, 2.999], [1.327, 4.074, 9.639], [8.589, 9.597, 4.955], [4.036, 4.305, 7.901], [10.606, 8.133, 0.979], [6.652, 0.028, 4.403], [0.224, 4.602, 6.927], [6.993, 3.402, 7.806], [1.789, 10.03, 6.675], [10.413, 11.272, 1.276], [2.72, 3.154, 5.535], [7.196, 3.158, 4.739], [4.878, 11.179, 2.106], [10.913, 9.217, 9.885], [4.075, 1.777, 0.353], [5.39, 6.811, 7.191]]}}, "structure_relaxed_by_dft": {"cubic_cell_side_angstrom": 11.597, "positions_angstrom": {"Ge": [[2.637, 0.214, 4.315], [6.797, 8.057, 11.415], [3.075, 5.52, 3.733], [6.04, 5.815, 4.051], [4.856, 3.994, 11.212], [0.025, 1.452, 3.094], [2.39, 9.3, 9.468], [7.07, 5.542, 9.639], [7.797, 0.292, 8.228], [6.128, 9.682, 6.61], [10.248, 3.866, 4.475], [0.936, 1.723, 0.298], [2.642, 6.496, 10.775], [8.366, 10.852, 10.886], [10.465, 10.194, 7.113]], "O": [[3.911, 3.434, 6.542], [2.773, 10.078, 7.962], [4.579, 6.19, 3.136], [7.855, 0.607, 9.944], [1.394, 8.484, 6.37], [3.913, 0.26, 3.171], [0.47, 10.876, 6.888], [7.513, 6.476, 3.394], [10.382, 4.359, 6.149], [6.489, 4.538, 10.996], [2.697, 10.439, 5.353], [5.882, 6.316, 5.707], [6.637, 10.596, 8.008], [0.014, 7.104, 1.677], [0.49, 2.549, 1.785], [0.159, 4.195, 8.48], [5.049, 0.565, 0.844], [5.021, 8.405, 7.058], [11.427, 0.362, 0.283], [6.757, 8.189, 1.569], [11.279, 2.448, 4.45], [6.409, 6.581, 8.371], [1.355, 3.767, 6.141], [9.895, 10.385, 10.207], [0.586, 6.153, 6.799], [6.608, 1.635, 4.56], [8.135, 11.124, 4.751], [10.505, 8.848, 8.26], [0.773, 9.756, 9.902], [10.77, 9.62, 1.372], [10.305, 0.389, 2.704], [8.587, 8.867, 3.475], [3.374, 9.919, 10.765], [2.764, 7.669, 0.513], [9.35, 11.501, 7.498], [9.147, 7.459, 1.402], [7.968, 4.327, 8.703], [5.504, 3.847, 8.413], [6.159, 4.096, 3.85], [4.061, 5.47, 10.73], [5.601, 10.89, 5.434], [0.342, 7.13, 4.316], [1.329, 5.336, 10.647], [10.755, 5.05, 3.279], [8.793, 11.32, 0.885], [4.056, 5.884, 7.584], [10.704, 7.967, 10.905], [3.103, 3.815, 4.107], [0.909, 2.725, 10.476], [1.202, 0.196, 3.355], [6.298, 11.075, 2.891], [2.575, 1.156, 0.456], [4.32, 3.226, 1.148], [2.527, 7.545, 9.359], [5.089, 7.991, 11.133], [7.767, 6.825, 10.636], [7.112, 3.78, 6.208], [8.654, 3.303, 4.115], [4.487, 2.382, 10.482], [7.509, 8.853, 5.902], [10.061, 9.502, 5.563], [7.213, 1.823, 7.703], [2.697, 6.464, 5.173], [1.75, 5.599, 2.624], [2.747, 3.952, 8.856], [7.201, 9.6, 10.741], [2.587, 1.561, 5.381], [4.333, 9.698, 1.584]], "Si": [[3.91, 8.842, 0.271], [1.261, 7.069, 5.659], [7.997, 7.736, 2.5], [0.282, 6.203, 2.978], [1.301, 4.051, 9.627], [8.59, 9.573, 4.913], [4.01, 4.289, 7.893], [10.571, 8.066, 0.933], [6.639, 0.032, 4.386], [0.204, 4.595, 6.917], [6.974, 3.41, 7.773], [1.83, 10.001, 6.639], [10.37, 11.198, 1.29], [2.705, 3.146, 5.522], [7.151, 3.153, 4.711], [4.886, 11.144, 2.097], [10.871, 9.172, 9.821], [4.072, 1.762, 0.357], [5.343, 6.795, 7.16]]}}, "run_times": ["melt and quench on the learned potential PET-MAD-S 1.6 (with VASP's single points, to correct its pressure), 6 runs (99 to 102 atoms): 5,716 to 10,132 s each on 4 vCPUs (AMD EPYC, Intel Xeon).", "r²SCAN+rVV10 relaxation in VASP, 6 runs (99 to 102 atoms): 743 to 1,730 s each on 16 vCPUs (AMD EPYC, Intel Xeon).", "r²SCAN response to a field in VASP, 4 runs (99 to 102 atoms): 1,132 to 2,734 s each on 16 vCPUs (AMD EPYC, Intel Xeon).", "r²SCAN response to a field in VASP (again, by damped steps, as the Born charges had missed their sum rule), 2 runs (99 atoms): 1,848 to 2,620 s each on 16 vCPUs (AMD EPYC, Intel Xeon).", "r²SCAN+rVV10 force constants in VASP, 4 runs (99 to 102 atoms): 1,368 to 1,803 s each on 16 vCPUs (AMD EPYC, Intel Xeon).", "r²SCAN+rVV10 elastic constants in VASP, 6 runs (99 to 102 atoms): 1,894 to 3,106 s each on 16 vCPUs (AMD EPYC, Intel Xeon).", "HSE06 levels in VASP, 4 runs (99 to 102 atoms): 205 to 400 s each on 16 vCPUs (AMD EPYC).", "r²SCAN optical spectrum in VASP, 4 runs (99 to 102 atoms): 648 to 1,313 s each on 16 vCPUs (AMD EPYC, Intel Xeon)."]}